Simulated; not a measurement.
{"formula": "ZnSn0.75Ge0.25P2", "space_group": "I-42d", "property": "random alloy", "of": {"alloy": "ZnSn1-xGexP2", "x": 0.25}, "method": {"name": "r²SCAN on a special quasirandom cell of 128 atoms, at 0 K and without the entropy of mixing; the gap is HSE06's without spin–orbit coupling, self-consistent on one k-point, plus what a dense mesh adds in the end members, and with degenerate band edges averaged", "program": "The DFT code, and icet 4.0 for the arrangement", "known_error": "In our tests on 14 alloys of tetrahedral semiconductors, the gap (with spin–orbit coupling, where that was calculated) was on average 0.2 eV narrower than the measured one (mostly at low temperature); outside the nitrides the bowing was on average 0.1 eV off, and usually too small; and six alloys' interaction parameters lay on average 0.03 eV from those fitted to phase diagrams, usually above."}, "notes": ["A point with no name holds a band edge of an end member, and in the alloy may lie on a valley's slope.", "The gap with spin–orbit coupling is HSE06's, less the 0.02 eV that the coupling takes from the end members' gaps in r²SCAN, in proportion.", "The distances are means over each shared site's 4 nearest atoms.", "The formation energy is relative to hcp Zn, diamond Ge, grey Sn and black P (measured enthalpies usually start from red P or else from white P, which lies higher).", "Our list of phases has no other structure of this formula, so none was compared.", "Coordinates of k are in the reciprocal axes of the conventional cell."], "values": {"band_gap_eV": 1.71, "band_gap_with_spin_orbit_eV": 1.69, "gap_type": "direct", "valence_top_at": "Γ", "conduction_bottom_at": "Γ", "gaps_to_the_conduction_edge_at_other_points_eV": {"zone-boundary point k = (0.5, 0.5, 0)": 1.88, "near k = (0.14, 0, 1)": 1.93, "near k = (0, 0, 0.66)": 2.1}, "bowing_at_this_x_eV": 0.76, "end_members_gaps_in_this_structure_eV": {"ZnSnP2": 1.68, "ZnGeP2": 1.89}, "mixing_energy_meV_per_atom": 7.7, "interaction_parameter_eV_per_shared_site": 0.165, "formation_energy_eV_per_atom": -0.271, "density_g_per_cm3": 4.44, "volume_Å3_per_atom": 21.92, "volume_above_vegards_law_percent": 0.1, "mean_nearest_neighbour_distances_Å": {"Sn–P": 2.51, "Ge–P": 2.36}}, "structure": {"cell": {"a": 5.599, "c": 11.188}, "sites": [["Zn", "4a", 0, 0, 0], [{"Sn": 0.75, "Ge": 0.25}, "4b", 0, 0, 0.5], ["P", "8d", 0.2347, 0.25, 0.125]], "relaxed_in": "r²SCAN", "starting_structure": "one between the relaxed ZnSnP2 and ZnGeP2, both begun in the structure of ZnSnP2, which is a calculated one from the Materials Project"}, "ground_state": {"method": "r²SCAN", "program": "dft", "energy_above_hull_meV_per_atom": 8}, "notes_on_the_results": {"notes": ["Two conduction states at Γ cross in this series. One is zinc blende's s-like state, which is the lower of the two in ZnSnP2. The cations' order folds the other to Γ from zinc blende's zone boundary, and it's the lower in ZnGeP2, whose least gap needn't be at Γ. This cell's edge is the s-like one, by an unfolding of its semilocal levels onto zinc blende, with the shift that HSE06 gives them in the end members. The bowing is taken between the end members' HSE06 gaps to that same state, which are 1.68 eV in ZnSnP2 and 2.36 in ZnGeP2.", "The structure is the supercell's average, in ZnSnP2's symmetry, and the atoms lie up to 0.16 Å from its sites. A learned potential took the relaxation's first steps, and DFT finished it."]}, "run_times": {"this_property": ["r²SCAN single point, 7 runs (8 atoms): from 5 s (32 k-points) to 12 s (128 k-points) on 4 vCPUs, summing to 64 s.", "r²SCAN relaxation, 2 runs (8 atoms, 75 k-points, 5 steps): 8 to 11 s each on 4 vCPUs.", "r²SCAN relaxation (128 atoms, 2×2×2 k-mesh, 4 steps): 2.5 min on 16 vCPUs (AMD EPYC).", "r²SCAN single point with band energies, 6 runs (8 atoms): from 7 s (16 k-points, bands at 4 k-points) to 11 s (75 k-points, bands at 16 k-points) on 4 vCPUs, summing to 57 s.", "r²SCAN single point with band energies (128 atoms, 1 k-point, bands at 7 k-points): 1.9 min on 16 vCPUs (AMD EPYC).", "r²SCAN+SOC single point with band energies, 3 runs (8 atoms): from 11 s (32 k-points, bands at 9 k-points) to 18 s (16 k-points, bands at 4 k-points) on 4 vCPUs, summing to 46 s.", "The learned potential PET-MAD, first guess at the structure, which DFT may not use (8 atoms): 17 s on 4 vCPUs (AMD EPYC).", "The learned potential PET-MAD, relaxations of the shaken end members, with the choice of their supercell (128 atoms): 63 s on 4 vCPUs (Intel Xeon).", "HSE06 single point with band energies, 4 runs (8 atoms, bands at 4 k-points): from 24 s (75 k-points) to 31 s (5×5×5 k-mesh) on 16 vCPUs (AMD EPYC), summing to 1.7 min.", "icet and the learned potential PET-MAD, search for a special quasirandom structure, and its relaxation to start DFT from (128 atoms): 40 s on 4 vCPUs (Intel Xeon).", "HSE06 single point with unfolded bands (128 atoms, 1 k-point, bands at 4 k-points): 64 min on 32 vCPUs (AMD EPYC).", "HSE06 single point with unfolded bands, 2 runs (8 atoms, 16 k-points, bands at 2 k-points): 85 to 98 s each on 16 vCPUs (Intel Xeon).", "r²SCAN single point with unfolded bands, 3 runs (bands at 2 k-points): from 3 s (8 atoms, 16 k-points) to 6.1 min (128 atoms, 1 k-point) on 16 vCPUs (Intel Xeon), summing to 6.2 min.", "Together these used 38 vCPU-hours.", "Of these, the runs added for a random alloy's supercell (methods run: r²SCAN, a learned potential, HSE06, r²SCAN+SOC) used 38 vCPU-hours.", "A calculation may also rest on runs that weren't added for it.", "Its runs, timed or not, include those on its pure end members."]}}